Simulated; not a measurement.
{"formula": "Y3CoC4", "space_group": "P-1", "property": "plasma frequency and Fermi velocity", "method": {"name": "r²SCAN", "program": "The DFT code and BoltzTraP2 26.3.1", "known_error": "In our tests on 28 metals, its plasma frequencies missed the measured ones by 13% in the median and were mostly too high, most of all in the magnets Fe and FeSn, at 1.7 and 2.6 times the measured."}, "notes": ["BoltzTraP2 interpolated the bands from 2472 irreducible k-points. The sums over the Fermi surface are at 300 K, without spin–orbit coupling. The plasma frequency is Drude's, unscreened. All electrons are taken to have one mean free path λ, which isn't calculated. Correlations that make electrons heavier are left out.", "The remaining notes are on the crystal's structure and ground state.", "The crystal's structure is within 0.1 Å of space group C2/m.", "r²SCAN puts the magnetic metals Cr, Fe and Co too low in energy beside many of their compounds, so one that has been made can seem unstable, most of all where that element is among its competing phases."], "structure": {"cell": {"a": 3.576, "b": 4.063, "c": 8.242, "alpha": 98.77, "beta": 102.33, "gamma": 90.09}, "sites": [["Y", "1a", 0, 0, 0], ["Y", "2i", 0.1783, 0.7092, 0.3555], ["Co", "1e", 0.5, 0.5, 0], ["C", "2i", 0.3276, 0.7804, 0.6575], ["C", "2i", 0.4034, 0.6664, 0.8068]], "relaxed_in": "r²SCAN", "starting_structure": "a calculated one from the Alexandria database"}, "values": {"plasma_frequency_eV": 2.89, "rms_fermi_velocity_1e5_m_per_s": 4.4, "resistivity_times_mean_free_path_1e-16_ohm_m2": 27.3, "lowest_plasma_frequency_eV": 2.06, "highest_plasma_frequency_eV": 3.93, "resistivity_times_mean_free_path_along_best_axis_1e-16_ohm_m2": 16.1, "resistivity_times_mean_free_path_along_worst_axis_1e-16_ohm_m2": 46.7}, "ground_state": {"method": "r²SCAN", "program": "dft", "energy_above_hull_meV_per_atom": 93, "magnetic_order": "none"}, "notes_on_the_results": {"notes": ["The plasma frequency is 3.93 eV at 15° from c, 2.33 at 2° from a and 2.06 at 10° from the normal to the ac plane, with a root mean square of 2.89. On their own k-mesh, these sums have 0.24 states per eV and atom at the Fermi level.", "The resistivity times λ is 16.1 × 10⁻¹⁶ Ω m² at 17° from c, 37.9 at 3° from a and 46.7 at 12° from the normal to the ac plane, with a harmonic mean of 27.3."]}, "run_times": {"this_property": ["r²SCAN single point with band energies, 5 runs (8 atoms, 384 k-points): from 9 s (bands at 320 k-points) to 21 s (bands at 2,472 k-points) on 16 vCPUs (AMD EPYC), summing to 69 s.", "BoltzTraP2, band interpolation and Boltzmann transport, 3 runs (8 atoms, 4 bands): from 4 s (331 irreducible k-points) to 25 s (2,472 irreducible k-points) on 4 vCPUs (AMD EPYC), summing to 35 s.", "Together these used 21 vCPU-minutes."]}}